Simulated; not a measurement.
{"formula": "GdSbTe3", "space_group": "R3m", "property": "refractive index and optical absorption", "method": {"name": "r²SCAN+rVV10 by independent particles, moved to HSE06's gap, without excitons, local fields, phonons or spin–orbit coupling", "program": "dft", "known_error": "In our test on PbTe, whose gap spin–orbit coupling nearly closes, this method falsely made it a solar cell of 28% efficiency."}, "notes": ["In a magnet one shift for all transitions is crude, and those within an ion's own shell, which colour many such crystals, are missing. Local fields would lower the index and the absorption most for light polarised perpendicular to its layers. In our tests on four layered semiconductors, that index less the one within the layers was 0.2 to 0.6 too high, so a large birefringence may be half the real one, and a small one many times too small or of the wrong sign. r²SCAN+rVV10 misplaces the f levels of Gd, so the transitions from or to them are unreliable.", "Spin–orbit coupling, which is left out, narrows the band gap by an estimated 0.49 eV, and may move the onsets by as much. A solar cell's efficiency could be far from this one.", "The onsets share the error of HSE06's gap. In our tests on 150 semiconductors to which it gave 1 to 4 eV, HSE06 missed the measured gap by 0.3 eV on average, and was up to about 1 eV too narrow in ionic ones.", "The remaining notes are on the crystal's structure and ground state.", "Without spin–orbit coupling, a narrow gap in r²SCAN+rVV10 of a compound of Sb, Te, Hg or Tl can be too wide as well as too narrow.", "With spin–orbit coupling a gap in r²SCAN+rVV10 is usually too narrow, so it needn't be nearer the real one than the gap without.", "r²SCAN+rVV10 can choose the wrong magnetic order, or give one to a crystal that really has none."], "caution": "Some of these results are doubtful; see the notes after them.", "structure": {"cell": {"a": 4.332, "c": 31.125}, "sites": [["Gd", "3a", 0, 0, 0], ["Sb", "3a", 0, 0, 0.2027], ["Te", "3a", 0, 0, 0.3872], ["Te", "3a", 0, 0, 0.6035], ["Te", "3a", 0, 0, 0.8172]], "relaxed_in": "r²SCAN+rVV10", "starting_structure": "a calculated one, made by putting other elements into a structure from the Materials Project or the Crystallography Open Database and relaxing it with the learned potential PET-OMat"}, "values": {"refractive_index_at_long_wavelengths": 4.04, "electronic_permittivity": 16.3, "refractive_index_at_589_nm": 4.53, "refractive_index_at_589_nm_by_polarisation": {"across c": 4.54, "along c": 4.52}, "birefringence_at_long_wavelengths": 0.279, "birefringence_at_589_nm": 0.037, "abbe_number": null, "onset_of_direct_absorption_at_1_per_μm_eV": 1.11, "onset_above_band_gap_eV": 0.0, "onset_of_direct_absorption_at_10_per_μm_eV": 1.37, "direct_absorption_at_589_nm_per_μm": 43, "efficiency_of_an_ideal_solar_cell_0.5_μm_thick_by_direct_absorption_percent": 32.8}, "ground_state": {"method": "r²SCAN+rVV10", "program": "dft", "energy_above_hull_meV_per_atom": 36, "magnetic_order": "antiferromagnetic", "kind_of_order_is_decided_in_this_method": false}, "notes_on_the_results": {"notes": ["Spin–orbit coupling takes much of r²SCAN+rVV10's gap, so this spectrum, which lacks it, may be far from the real one.", "Every transition is moved up by 0.18 eV, which makes the least direct gap 1.11 eV, as in HSE06. That is also its band gap, to within 0.02 eV.", "The transition across r²SCAN+rVV10's least direct gap is allowed: its Kane energy 2|p|²/m is 1.55 eV, as a mean over polarisations (1.6 across c and 1.4 along c).", "Up to 8 eV, the mean ε₂, smoothed by 0.1 eV, has a peak of 25 at 3.1 eV.", "Light of 589 nm lies above the direct gap, so the index there is the real part of a complex one, which we haven't tested and which can change fast with the wavelength. The mean index doesn't rise from 656 nm to 486, where it is 4.81 and 4.30, so it has no Abbe number.", "Sunlight (AM1.5G) offers 44.2 mA/cm² above the band gap of 1.10 eV, of which a film 500 nm thick on a mirror, with no reflection at its front, absorbs 44.0. With only the radiative loss of a perfect absorber with that gap, a film's efficiency would be 32.8%.", "The remaining notes are on the crystal's structure and ground state.", "The magnetic order is undecided, since the lowest states are too close to rank with confidence.", "The ground state's band edges weren't searched for again with spin–orbit coupling, so its gap with that may be too wide."]}, "run_times": {"this_property": ["HSE06 single point with band energies (20 atoms, 15 k-points, bands at 8 k-points, spin-polarised): 2.3 min on 32 vCPUs (AMD EPYC).", "PBEsol+U single point (20 atoms, 6 k-points, spin-polarised): 29 s on 4 vCPUs (Intel Xeon Platinum 8488C).", "HSE06 single point (20 atoms, 15 k-points, spin-polarised): 3.7 min on 32 vCPUs (AMD EPYC).", "r²SCAN+rVV10 single point with independent-particle optics (20 atoms, 128 k-points, 326 bands, k·p interpolation between the k-points, spin-polarised): 7.8 min on 16 vCPUs (Intel Xeon).", "r²SCAN+rVV10 single point with independent-particle optics (20 atoms, 128 k-points, 1 k-point for the optics, 81 empty bands, spin-polarised): 6.3 min on 16 vCPUs (Intel Xeon).", "Together these used 7.0 vCPU-hours."]}}